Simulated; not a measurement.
{"formula": "LiTl4Np3Te8", "space_group": "R-3m", "property": "Mössbauer parameters", "of": {"nucleus": "237Np"}, "method": {"name": "r²SCAN+rVV10", "program": "dft", "known_error": "In our tests its isomer shifts missed 6 measured ones by 6 mm/s on average, of a range of 92."}, "notes": ["The parameters are for atoms at rest. They are calculated with harder PAW data than usual. Velocities are for the γ ray of 59.54 keV. The coupling is eQVzz, for the ground level's tabulated quadrupole moment Q of +3886 mb (Stone, IAEA, INDC(NDS)-0833, 2021).", "The isomer shift is against NpAl₂, from the density at the nucleus by a straight line that is fitted to the measured shifts of 6 sites. So few sites, of which only one is in a metal, make the known error itself unsure. The one of Np(VI) was missed by 16 mm/s when it was left out of the fit. We haven't compared this nucleus's calculated couplings with measured ones.", "Spin–orbit coupling is left out, which can move the gradients at and beside Tl, Np and Te. In our tests it moved some heavy elements' by next to nothing, and Bi's in Bi₂Se₃ by over half.", "The gradients are those of the magnetic state, whose order, uneven filling of the orbitals or slight distortion can give a site a gradient or an asymmetry that the structure's symmetry forbids.", "The remaining notes are on the crystal's structure and ground state.", "A partly filled 5f shell has several states in r²SCAN, and a calculation can end in one that is up to 0.1 eV per atom above the lowest, with another gap and another ranking of the magnetic orders. In our tests, r²SCAN's volumes for metals with moments on uranium, plutonium or americium ran from 6% too small to 15% too large.", "The ground state's moments on neptunium are the spins alone, without the orbital moments that spin–orbit coupling brings. The real moments on neptunium, and their order, may be quite different, and in many such metals they vanish.", "r²SCAN+rVV10 can give a metal moments that are too large, or that the real one lacks, and can choose the wrong order."], "caution": "The crystal's structure or ground state is in some doubt; see the notes after the results.", "values": {"sites": {"Np": {"isomer_shift_mm_per_s": 13, "quadrupole_coupling_mm_per_s": null}}}, "structure": {"cell": {"a": 8.852, "c": 24.1}, "sites": [["Li", "3a", 0, 0, 0], ["Tl", "3b", 0, 0, 0.5], ["Tl", "9d", 0.5, 0, 0.5], ["Np", "9e", 0.5, 0, 0], ["Te", "6c", 0, 0, 0.2595], ["Te", "18h", 0.1662, 0.8338, 0.5946]], "relaxed_in": "r²SCAN+rVV10", "starting_structure": "a calculated one from the Alexandria database"}, "ground_state": {"method": "r²SCAN+rVV10", "program": "dft", "energy_above_hull_meV_per_atom": 48, "magnetic_order": "ferromagnetic"}, "notes_on_the_results": {"notes": ["At Np the calculation gives a quadrupole coupling eQVzz of +11.46 mm/s, from Vzz = +5.86 at 74° to its shortest bond (to Te) and η = 0.36, with Vzz in 10²¹ V/m².", "No quadrupole coupling is given as a value, since the f shell may be partly filled, and this calculation can't be relied on for which of its orbitals are filled.", "No hyperfine field is given, since at Np it usually comes mostly from the 5f electrons' orbital moment, which needs spin–orbit coupling.", "The remaining notes are on the crystal's structure and ground state.", "The ground state's Fermi level lies about 0.8 eV below a gap of about 0.5 eV, with 2 holes between them for every 16 atoms. DFT can miss strong correlation in the 5f bands of neptunium, so the real states at the Fermi level may be quite different."]}, "run_times": {"this_property": ["r²SCAN+rVV10 single point with electric field gradients, 2 runs (16 atoms, spin-polarised, 800 eV cutoff): 11 min (432 k-points) and 24 min (196 k-points) on 16 vCPUs."]}}